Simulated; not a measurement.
{"material": "amorphous SiO₂/largely crystalline HfO₂ with an oxide layer of 50% Tb and 50% Tm", "family": "dipole layers between amorphous silica and largely crystalline hafnia", "design": {"dopant": "Tb", "codopant": "Tm", "share": 50}, "added_cations_1e14_per_cm2": {"Tb": 3.63, "Tm": 3.63}, "method": "Learned potentials made this structure. NEP89 quenched the two films, and PET-MAD relaxed them, and then, with every mass set to 25 u, melted the middle of the stack at 5000 K, held it at 3200 K for 4.5 ps, cooled it to 1400 K in 9 ps and then to 100 K, and relaxed it. r²SCAN in our DFT code at 500 eV (PAW, Γ point, dipole correction) then relaxed it for up to 12 steps, towards 0.12 eV/Å. Atoms tagged 0 stayed where the potentials put them, and those tagged 2 moved as one body. The undoped stacks' and crystalline oxides' values were calculated beforehand in our DFT code, with the same PAW files. A threshold shift is the vacuum step of a blank, which is the same stack with a layer of HfO₂, less this stack's. The learned potential is poor for open 4f shells, so it melted Y in place of Tb, and only the DFT relaxation tells the two apart. There Tb is trivalent, with its 4f electrons held in the core, so their levels are left out of the gap. The learned potential is poor for open 4f shells, so it melted Lu in place of Tm, and only the DFT relaxation tells the two apart. There Tm is trivalent, with its 4f electrons held in the core, so their levels are left out of the gap.", "check_against_measurements": "This method missed its check: for six elements, differences between mean shifts were 0.32 V off, where 0.25 was allowed and predicting no change gives 0.44. That supports a large change's direction, and not its size. The other quantities are unchecked. No measured shift was compared for Tb. No measured shift was compared for Tm.", "limits": "There is no silicon channel, gate metal or fixed charge, and the layer was put at the interface by hand. The potentials have no explicit long-range electrostatics. PET-MAD's energies favour large dipoles more than r²SCAN's do, so it probably exaggerates differences between layers. The slab's free faces can set its gap. The melt's height is fixed by an assumed volume for each oxide, which the added thickness mostly repeats.", "note": "This is one small glass. Its step scatters from glass to glass by 0.6 to 1.2 V, depending on the layer, so only the mean of many is a prediction. A state's shares are as our DFT code divides it among the atoms, and another division would give other shares.", "caution": "Some of these results are doubtful; see the notes after them.", "zero_of_the_shifts": "The blank only adds HfO₂ to HfO₂, which should shift nothing, yet its vacuum step lies 0.26 ± 0.05 V from that of the stack with no layer, for an unknown cause. So the zero of these shifts is unsure by about that much, and those from the blank were mostly more negative than the measured ones.", "threshold_shift_of_all_cells_V": {"mean": -0.295, "standard_error": 0.077, "cells": 128, "mean_from_the_stack_with_no_layer": -0.03}, "r2SCAN": {"vacuum_step_hafnia_less_silica_eV": -1.409, "slab_gap_eV": 4.28, "highest_filled_state_shares": {"O": 0.94, "Si": 0.02, "Hf": 0.0, "Tb": 0.03, "Tm": 0.0}, "lowest_empty_state_shares": {"O": 0.4, "Si": 0.0, "Hf": 0.6, "Tb": 0.0, "Tm": 0.0}, "threshold_shift_V": -0.14, "largest_force_left_eV_per_angstrom": 0.104, "dopants": {"Tb": {"effective_coordination_number": 5.2, "oxygen_bond_angstrom": 2.295, "share_of_its_oxygens_on_Si": 0.61, "share_of_its_oxygens_on_Hf": 0.44}, "Tm": {"effective_coordination_number": 5.55, "oxygen_bond_angstrom": 2.223, "share_of_its_oxygens_on_Si": 0.29, "share_of_its_oxygens_on_Hf": 0.76}}, "Si_O_Si_bridges": 41, "oxygens_on_one_Si": 14, "O_O_bonds": 0}, "structure_from_the_learned_potentials": {"cell_angstrom": [10.5, 10.5, 29.0], "elements": "O O Si O O O O O O O Si O O O Si Si O O Si Si O O Si Si O O Si O Si Si O Si Si Si Si Si O Si Si O Si O Si O O O O O Si O O O O O O Si O O O O O O O Si O O Si O O O O O Hf O O Hf O O O O O Hf Hf Hf O Hf O O O O Hf O O O Hf O O Hf Hf O O O O O O O Hf O O O Hf Hf Hf O O O O O O O O Hf O O O Hf Hf Hf O Hf O Hf O O Hf O O O O Hf Hf Hf O O O Tb O Tm O O O O Tm Tb O O Tm Tb O Tm O Tb O O", "tags": "01011101001011010000100101111100011100000000010100001111011111011111100021121221221111222221221111221121121221112112212122112112122221121122122111111111111111111111", "positions_angstrom": [[8.918, 8.432, 8.403], [3.498, 10.476, 12.382], [9.775, 1.052, 7.169], [7.948, 10.062, 10.177], [9.882, 8.206, 10.883], [5.732, 0.449, 11.158], [4.837, 8.443, 8.001], [8.918, 4.165, 11.679], [6.283, 1.078, 8.617], [0.777, 1.049, 6.582], [6.574, 4.309, 16.144], [5.702, 6.305, 5.572], [1.201, 0.007, 10.686], [5.057, 6.7, 10.047], [7.134, 6.383, 6.445], [2.549, 9.78, 11.235], [3.78, 4.45, 5.317], [2.109, 9.531, 5.457], [1.842, 8.138, 6.298], [5.511, 2.351, 7.971], [5.806, 5.658, 15.635], [2.535, 3.349, 7.271], [4.111, 5.93, 5.968], [7.941, 3.822, 10.432], [6.579, 3.515, 7.748], [0.147, 7.193, 13.417], [0.498, 1.284, 10.019], [0.028, 3.632, 13.77], [0.267, 8.361, 12.243], [8.559, 8.549, 9.987], [4.159, 5.885, 7.592], [8.142, 3.76, 7.47], [2.794, 3.078, 8.84], [9.757, 10.044, 14.381], [2.607, 4.486, 11.266], [10.314, 3.509, 12.158], [8.94, 2.442, 6.87], [2.239, 0.499, 6.155], [9.228, 8.556, 6.812], [8.087, 7.658, 6.043], [5.133, 6.892, 8.435], [8.111, 5.044, 6.445], [3.501, 2.99, 6.007], [4.367, 2.756, 9.04], [4.866, 2.257, 6.497], [10.423, 2.144, 11.274], [2.849, 6.98, 5.649], [6.68, 4.819, 10.716], [3.508, 9.333, 8.33], [3.264, 0.193, 7.436], [6.653, 6.576, 7.987], [2.259, 8.384, 7.867], [7.487, 7.46, 10.55], [4.86, 8.14, 15.826], [3.444, 3.221, 11.782], [5.079, 0.444, 12.64], [0.204, 7.961, 6.355], [2.56, 4.489, 9.65], [7.522, 2.258, 10.541], [6.076, 6.478, 12.644], [5.852, 9.952, 13.695], [0.501, 9.486, 15.369], [8.663, 4.085, 8.981], [6.898, 0.808, 10.118], [3.476, 9.564, 9.922], [9.194, 1.024, 14.496], [6.345, 6.415, 11.042], [1.737, 2.025, 9.339], [8.593, 8.902, 14.718], [9.102, 10.183, 6.56], [2.8, 1.732, 5.224], [9.939, 0.973, 8.789], [10.177, 7.93, 23.349], [4.808, 10.332, 20.089], [1.656, 2.237, 16.363], [6.677, 2.682, 23.352], [1.415, 10.301, 20.142], [1.43, 3.976, 23.723], [3.177, 1.207, 21.962], [1.503, 5.212, 19.977], [10.176, 9.182, 21.766], [3.177, 2.681, 23.349], [3.059, 8.91, 19.623], [8.479, 6.405, 18.123], [10.2, 7.686, 17.679], [10.167, 3.762, 19.6], [8.427, 1.536, 23.776], [3.177, 6.458, 21.964], [6.678, 6.457, 21.963], [8.426, 9.225, 23.724], [8.428, 5.345, 22.251], [3.605, 2.418, 18.387], [10.178, 6.46, 21.96], [1.426, 1.534, 23.774], [10.102, 7.578, 15.574], [3.01, 4.931, 17.747], [3.052, 10.248, 18.062], [8.345, 1.126, 18.579], [3.177, 7.931, 23.351], [4.927, 1.535, 23.775], [6.682, 10.133, 18.184], [10.193, 5.113, 18.063], [10.177, 1.208, 21.963], [6.706, 7.338, 18.064], [8.428, 6.603, 16.015], [4.928, 6.785, 23.776], [3.279, 3.325, 16.427], [6.676, 9.18, 21.767], [10.176, 3.932, 21.769], [8.382, 10.267, 20.185], [6.643, 8.754, 19.611], [4.96, 0.803, 18.284], [6.678, 7.93, 23.35], [1.341, 7.768, 19.657], [8.487, 2.642, 19.987], [4.923, 3.976, 23.724], [8.424, 3.977, 23.726], [10.0, 2.454, 18.02], [6.677, 1.208, 21.964], [1.101, 6.246, 15.853], [8.43, 6.784, 23.776], [4.927, 0.095, 22.251], [10.037, 10.414, 18.219], [5.363, 3.162, 16.162], [3.177, 3.931, 21.766], [10.162, 9.027, 19.627], [6.808, 3.868, 19.674], [1.426, 0.095, 22.248], [4.945, 4.744, 20.017], [4.927, 5.345, 22.251], [4.926, 9.225, 23.724], [8.426, 0.096, 22.251], [6.677, 3.93, 21.768], [3.138, 5.642, 12.297], [1.354, 6.386, 18.086], [1.425, 9.226, 23.722], [6.301, 2.13, 18.921], [8.402, 5.179, 20.006], [3.177, 9.18, 21.766], [10.177, 2.681, 23.352], [3.061, 3.906, 19.672], [1.426, 5.346, 22.251], [1.426, 6.785, 23.776], [3.157, 4.29, 14.704], [8.524, 7.795, 19.674], [9.651, 2.705, 15.765], [1.003, 4.543, 11.705], [3.258, 9.418, 16.085], [4.676, 0.555, 16.262], [10.268, 9.77, 12.87], [1.406, 2.688, 19.83], [2.85, 7.755, 17.579], [1.505, 5.407, 13.829], [4.75, 4.18, 13.17], [7.673, 3.674, 15.16], [4.749, 7.807, 19.524], [1.316, 1.193, 18.328], [6.509, 1.233, 15.134], [5.291, 1.927, 13.348], [4.783, 6.737, 17.447], [7.929, 1.541, 16.71], [6.586, 7.664, 14.582], [1.873, 8.449, 11.899], [7.104, 4.633, 17.705]]}, "structure_after_r2SCAN": {"cell_angstrom": [10.5, 10.5, 29.0], "elements": "O O Si O O O O O O O Si O O O Si Si O O Si Si O O Si Si O O Si O Si Si O Si Si Si Si Si O Si Si O Si O Si O O O O O Si O O O O O O Si O O O O O O O Si O O Si O O O O O Hf O O Hf O O O O O Hf Hf Hf O Hf O O O O Hf O O O Hf O O Hf Hf O O O O O O O Hf O O O Hf Hf Hf O O O O O O O O Hf O O O Hf Hf Hf O Hf O Hf O O Hf O O O O Hf Hf Hf O O O Tb O Tm O O O O Tm Tb O O Tm Tb O Tm O Tb O O", "tags": "01011101001011010000100101111100011100000000010100001111011111011111100021121221221111222221221111221121121221112112212122112112122221121122122111111111111111111111", "positions_angstrom": [[8.918, 8.432, 8.403], [3.341, 10.504, 12.302], [9.775, 1.052, 7.169], [7.934, 10.067, 10.172], [9.846, 8.145, 10.766], [5.654, 0.37, 11.06], [4.837, 8.443, 8.001], [8.843, 4.186, 11.62], [6.283, 1.078, 8.617], [0.777, 1.049, 6.582], [6.187, 4.325, 15.806], [5.702, 6.305, 5.572], [1.122, -0.046, 10.608], [4.994, 6.705, 10.03], [7.134, 6.383, 6.445], [2.449, 9.737, 11.176], [3.78, 4.45, 5.317], [2.109, 9.531, 5.457], [1.842, 8.138, 6.298], [5.511, 2.351, 7.971], [5.36, 5.644, 15.296], [2.535, 3.349, 7.271], [4.111, 5.93, 5.968], [7.869, 3.821, 10.394], [6.579, 3.515, 7.748], [-0.067, 7.173, 13.262], [0.484, 1.285, 9.999], [-0.09, 3.699, 13.649], [0.161, 8.346, 12.134], [8.501, 8.544, 9.956], [4.159, 5.885, 7.592], [8.142, 3.76, 7.47], [2.794, 3.078, 8.84], [9.662, 10.074, 14.237], [2.537, 4.531, 11.17], [10.239, 3.523, 12.052], [8.94, 2.442, 6.87], [2.239, 0.499, 6.155], [9.228, 8.556, 6.812], [8.087, 7.658, 6.043], [5.133, 6.892, 8.435], [8.111, 5.044, 6.445], [3.501, 2.99, 6.007], [4.367, 2.756, 9.04], [4.866, 2.257, 6.497], [10.372, 2.128, 11.24], [2.849, 6.98, 5.649], [6.617, 4.829, 10.641], [3.508, 9.333, 8.33], [3.264, 0.193, 7.436], [6.653, 6.576, 7.987], [2.259, 8.384, 7.867], [7.414, 7.483, 10.534], [4.296, 8.134, 15.513], [3.355, 3.258, 11.672], [4.924, 0.433, 12.491], [0.204, 7.961, 6.355], [2.531, 4.532, 9.557], [7.456, 2.256, 10.552], [5.954, 6.468, 12.576], [5.617, 9.924, 13.589], [0.391, 9.378, 15.185], [8.663, 4.085, 8.981], [6.873, 0.798, 10.109], [3.435, 9.518, 9.918], [9.298, 1.091, 14.341], [6.285, 6.411, 10.997], [1.747, 2.024, 9.362], [8.422, 9.015, 14.572], [9.102, 10.183, 6.56], [2.8, 1.732, 5.224], [9.939, 0.973, 8.789], [9.625, 7.794, 22.961], [4.329, 10.205, 19.728], [1.164, 2.144, 16.085], [6.124, 2.547, 22.964], [0.879, 10.162, 19.761], [0.878, 3.84, 23.336], [2.625, 1.071, 21.574], [0.936, 5.095, 19.611], [9.623, 9.046, 21.378], [2.625, 2.545, 22.962], [2.52, 8.749, 19.25], [7.972, 6.337, 17.78], [9.71, 7.581, 17.392], [9.645, 3.672, 19.245], [7.875, 1.401, 23.388], [2.625, 6.322, 21.576], [6.126, 6.321, 21.576], [7.873, 9.09, 23.336], [7.875, 5.209, 21.863], [3.089, 2.281, 18.133], [9.626, 6.324, 21.572], [0.874, 1.399, 23.386], [9.705, 7.509, 15.295], [2.543, 4.783, 17.408], [2.553, 10.125, 17.734], [7.857, 1.059, 18.195], [2.625, 7.795, 22.963], [4.374, 1.399, 23.387], [6.108, 10.092, 17.65], [9.652, 4.986, 17.652], [9.624, 1.073, 21.575], [6.228, 7.343, 17.575], [7.999, 6.586, 15.644], [4.375, 6.649, 23.388], [2.904, 2.993, 16.094], [6.124, 9.045, 21.379], [9.624, 3.796, 21.381], [7.776, 10.158, 19.765], [6.129, 8.704, 19.168], [4.404, 0.703, 17.991], [6.126, 7.794, 22.963], [0.819, 7.631, 19.345], [7.94, 2.552, 19.617], [4.37, 3.84, 23.336], [7.871, 3.841, 23.338], [9.53, 2.333, 17.746], [6.125, 1.072, 21.576], [0.685, 6.153, 15.633], [7.877, 6.649, 23.388], [4.375, -0.041, 21.863], [9.508, 10.293, 17.857], [5.027, 3.158, 15.841], [2.624, 3.795, 21.378], [9.645, 8.891, 19.243], [6.277, 3.77, 19.302], [0.873, -0.04, 21.86], [4.42, 4.646, 19.653], [4.374, 5.21, 21.863], [4.374, 9.089, 23.336], [7.873, -0.04, 21.863], [6.124, 3.794, 21.38], [3.032, 5.682, 12.218], [0.868, 6.231, 17.752], [0.873, 9.09, 23.334], [5.779, 2.056, 18.484], [7.871, 5.088, 19.638], [2.625, 9.044, 21.378], [9.625, 2.545, 22.964], [2.53, 3.818, 19.295], [0.874, 5.21, 21.863], [0.873, 6.649, 23.388], [2.859, 4.16, 14.517], [7.966, 7.695, 19.322], [9.317, 2.838, 15.526], [0.919, 4.547, 11.564], [2.627, 9.383, 15.73], [3.875, 0.826, 15.927], [10.15, 9.756, 12.727], [0.884, 2.598, 19.502], [2.316, 7.647, 17.284], [1.335, 5.406, 13.68], [4.632, 4.208, 13.138], [7.306, 3.773, 14.813], [4.267, 7.713, 19.117], [0.807, 1.083, 18.016], [5.978, 1.167, 15.057], [5.14, 1.916, 13.152], [4.252, 6.65, 17.078], [7.599, 1.567, 16.332], [6.224, 7.711, 14.449], [1.784, 8.417, 11.873], [6.64, 4.621, 17.377]]}, "notes_on_the_results": {"known_limit": "Where our DFT code holds a lanthanide's 4f shell in the core, it uses pslibrary's PAW files with an added f projector. That projector was set by agreement with VASP, so a repeat in VASP isn't wholly independent. "}, "run_times": ["melt and quench of 2 cells with the learned potential PET-MAD, 64 runs (164 atoms): 1,967 to 5,433 s each on 4 vCPUs (AMD EPYC, Intel Xeon).", "r²SCAN relaxation in our DFT code, 128 runs (164 atoms): 155 to 978 s each on 16 vCPUs (AMD EPYC, Intel Xeon).", "HSE06 single point in our DFT code, 4 runs (164 atoms): 608 to 1,750 s each on 16 vCPUs (AMD EPYC, Intel Xeon)."]}